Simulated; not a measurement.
{"formula": "Tl2B12H12", "space_group": "Fm-3", "property": "quasiparticle band gap", "method": {"name": "G₀W₀ from r²SCAN, without phonons or spin–orbit coupling, but for the values that name the coupling", "program": "dft", "known_error": "In our tests on nine simple compounds of Tl, Pb or Bi, G₀W₀ from r²SCAN was 0.3 eV too wide on average with spin–orbit coupling."}, "notes": ["For the gap with spin–orbit coupling, each band edge is moved as the coupling moves it in r²SCAN.", "Excitons absorb light below this gap: by some tens of meV in a covalent semiconductor, by up to several tenths of an eV in an oxide, and by 1 to 4 eV where molecular ions or separate groups, such as NO₂⁻ or VO₄³⁻, hold them.", "The DFT code gives the quasiparticle levels, and our own scripts extrapolate them in plane waves and k-points and interpolate them onto a denser mesh of k-points."], "structure": {"cell": {"a": 10.707}, "sites": [["Tl", "8c", 0.25, 0.25, 0.25], ["B", "48h", 0, 0.0825, 0.1344], ["H", "48h", 0, 0.1399, 0.2306]], "relaxed_in": "r²SCAN", "starting_structure": "a calculated one from the Materials Project"}, "values": {"band_gap_eV": 6.49, "gap_type": "indirect", "valence_top_at": "Γ", "conduction_bottom_at": "X", "least_direct_gap_eV": 6.98, "least_direct_gap_at": "X", "numerical_error_eV": 0.08, "quasiparticle_weight_at_valence_top": 0.81, "quasiparticle_weight_at_conduction_bottom": 0.84, "gap_between_the_same_states_in_r²SCAN_eV": 4.82, "gap_between_the_same_states_with_bare_exchange_eV": 10.7, "band_gap_with_spin_orbit_eV": 5.83, "least_direct_gap_with_spin_orbit_eV": 6.21}, "ground_state": {"method": "r²SCAN", "program": "dft", "energy_above_hull_meV_per_atom": 0, "band_gap_eV": 4.82, "band_gap_with_spin_orbit_eV": 4.15, "magnetic_order": "none"}, "notes_on_the_results": {"notes": ["On 16 k-points, with the screening and the empty bands cut off at 100 eV, G₀W₀'s gap is an unconverged 6.37 eV. Extrapolating the mesh, from 8 and 16 points, changes that by −0.06 eV. Extrapolating the basis, by runs with harder PAW files and cutoffs of up to 260 eV on a coarser mesh, and by a remainder that is fitted to higher cutoffs in small cells, changes it by +0.18 eV. The numerical error is about ±0.08 eV, mostly from the basis."]}, "run_times": {"this_property": ["G₀W₀@r²SCAN quasiparticle energies with their ground state, 5 runs (26 atoms): from 11 s (1 k-point, 734 bands, 100 eV screening cutoff) to 35 s (16 k-points, 734 bands, 100 eV screening cutoff) on 4 vCPUs (Intel Xeon), summing to 2.0 min.", "G₀W₀@r²SCAN quasiparticle energies with their ground state (26 atoms, 1 k-point, 2,967 bands, 260 eV screening cutoff): 24 s on 16 vCPUs (Intel Xeon).", "r²SCAN single point with band energies (26 atoms, 3×3×3 k-mesh, bands at 1 k-point): 10 s on 4 vCPUs (Intel Xeon).", "r²SCAN+SOC single point with band energies (26 atoms, 3×3×3 k-mesh, with a search for the band edges over many further k-points): 9 s on 16 vCPUs (Intel Xeon).", "Together these used 17 vCPU-minutes."]}}